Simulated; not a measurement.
{"molecule": "Sb(SiMe3)", "what": "The cross section and rate for the ionisation of (trimethylsilyl)antimony by electrons, with its polarisability, in the gas", "formula": "C3H9SbSi", "ligands": {"SiMe3": "trimethylsilyl"}, "about": "Each species is calculated as one molecule in vacuum, in its lowest form found. Molecules are chosen to fill series, and some have never been made.", "series": ["The ions of M(SiMe3), in the gas", "The ions of SbX, in the gas", "The ions of Sb(SiMe3)ₙ, in the gas"], "method": {"structure": "The lowest form found of the neutral, a triplet, from starts that the learned potential OrbMol-v2 proposed. It was relaxed in ωB97X-D3(BJ), in PySCF.", "cross_section": "The binary-encounter-Bethe (BEB) model of Kim and Rudd (Phys. Rev. A 50, 3954), a formula with no fitted constant, on the binding and kinetic energies of Hartree–Fock orbitals from PySCF 2.15.1. Those are in def2-TZVP. The level with the largest share (94%) of the orbital that ωB97X-D3(BJ)'s ion lacks is moved to ωB97M-V's vertical ionisation energy, as is any that lies above that, and the others keep Hartree–Fock's energies, which are often too deep. The rates depend strongly on those levels, so they're rougher than the peak. It's the total over all the ions that a collision gives, but leaves out excitation followed by autoionisation. Orbitals of like energies are listed together. Atoms beyond Ne have that basis uncontracted, and SBKJC core potentials, after Huo and Kim (Chem. Phys. Lett. 319, 576). Ionisation from those cores is left out.", "on_G₀W₀'s_levels": "The same sum, on ωB97X-D3(BJ)'s orbitals in that basis, with their binding energies from PySCF's G₀W₀ (density-fitted, by analytic continuation), and with no level moved. Each estimates a band of the photoelectron spectrum, without spin–orbit coupling, though beyond about 20 eV a real band often breaks up into satellites. Levels that DFT puts deeper than 40 eV only keep DFT's energies, and are marked so. A level's make-up is Löwdin's, in the free atoms' orbitals. Each spin has levels of its own, which only roughly stand for the ion's multiplets.", "dipole_and_polarisability": "ωB97M-V without its VV10 term, in PySCF, with all electrons in x2c-TZVPPall and diffuse functions. The polarisability is the electronic part alone, from the dipole in small static fields."}, "checks_against_measurements": ["On 13 measured peak cross sections of main-group molecules (etchants, CO2 and halides of Si, Ga, Ge and Sn), BEB on Hartree–Fock's levels is off by a mean of 1.54 Å² (20.6%), and it misses the limits that were set beforehand (20% in values, 50% in their differences, and 85% of those with the right sign). Its mean signed error is -9.8%, and its largest is 3.71 Å². Its differences between related molecules are 38% off, and 10 of the 11 that are clearly not zero have the right sign. On those 13, BEB on G₀W₀'s levels is off by 22.7%, and misses the limits too. On 7 more (alcohols, oxides of nitrogen and C2H2), which are too few to judge, the two are off by 12.5% and 20.6%, or 16.1% and 19.5% with a rough value for SiMe4.", "The rates, and the cross sections away from the peak, aren't checked.", "On 240 measured photoelectron bands up to 20 eV, of 50 small closed-shell molecules with no metal (matched in order), G₀W₀ is off by a mean of 0.24 eV (1.6%) and at most 1.0 eV, which passes the limit of 3% that was set beforehand. On 58 measured first bands of closed shells, many with heavy atoms, G₀W₀ is off by a mean of 0.15 eV (1.3%) and at most 0.5 eV, which passes the limit of 3% that was set beforehand. Radicals' aren't checked.", "On 16 measured polarisabilities (of hydrides, halides, three metallocenes and OsO4), ωB97M-V is off by a mean of 0.31 Å³ (3.6%), which passes the limit of 6% that was set beforehand, as do its trends. It had no case like this one, so this counts as unchecked."], "vertical_ionisation_energy_eV": {"ωB97M-V": 7.88, "PBE0-D3(BJ)": 7.93, "r²SCAN-D4": 7.98, "B2GP-PLYP-D3(BJ)": 7.89, "CCSD(T)": 7.96}, "Hartree–Fock_orbitals_[binding_eV,kinetic_eV,electrons]": [[8.6, 10.7, 2, "moved to the ionisation energy"], [8.7, 14.2, 1], [9.2, 14.7, 1], [11.9, 27.9, 4], [14.4, 15.9, 1], [14.5, 26.7, 2], [14.8, 25.6, 4], [15.4, 23.6, 5], [15.9, 20.7, 1], [16.6, 19.1, 1], [17.9, 14.5, 1], [20.0, 8.7, 1], [25.2, 33.0, 4], [26.4, 28.0, 2], [304.9, 435.9, 6]], "BEB_cross_section_Å²": {"8 eV": 0.049, "10 eV": 1.17, "12 eV": 2.42, "15 eV": 4.48, "20 eV": 8.57, "30 eV": 13.8, "50 eV": 17.1, "70 eV": 17.3, "100 eV": 16.1, "200 eV": 12.1, "500 eV": 6.76, "1000 eV": 4.03}, "its_peak": {"eV": 61, "Å²": 17.4}, "BEB_rate_coefficient_for_Maxwellian_electrons_m³_per_s": {"kT = 2 eV": {"value": 1.3e-15, "with_the_methods'_highest_and_lowest_ionisation_energies": [1.2e-15, 1.3e-15]}, "kT = 3 eV": {"value": 7.2e-15, "with_the_methods'_highest_and_lowest_ionisation_energies": [7e-15, 7.2e-15]}, "kT = 5 eV": {"value": 3.5e-14, "with_the_methods'_highest_and_lowest_ionisation_energies": [3.5e-14, 3.5e-14]}, "kT = 10 eV": {"value": 1.5e-13, "with_the_methods'_highest_and_lowest_ionisation_energies": [1.5e-13, 1.5e-13]}}, "on_G₀W₀'s_levels": {"G₀W₀_levels_[binding_eV,kinetic_eV,electrons,make-up]": [[8.2, 11.2, 2, "94% Sb 5p"], [8.5, 15.1, 1, "55% Sb 5p"], [9.1, 15.5, 1, "55% Sb 5p"], [11.1, 28.4, 4, "67% C 2p"], [13.8, 26.7, 4, "58% C 2p, 38% H 1s"], [13.9, 19.9, 1, "42% C 2p, 28% Sb 5s"], [14.0, 26.0, 2, "59% C 2p, 37% H 1s"], [14.4, 23.9, 5, "58% C 2p, 33% H 1s"], [14.8, 19.0, 1, "48% C 2p"], [15.2, 19.1, 1, "50% C 2p"], [16.4, 12.3, 1, "37% Sb 5s, 22% C 2p"], [17.4, 9.3, 1, "68% Sb 5s"], [22.1, 33.9, 4, "52% C 2s, 37% H 1s"], [23.0, 27.9, 2, "48% C 2s, 32% H 1s"], [279.0, 435.5, 6, "99% C 1s", "DFT's"]], "BEB_cross_section_Å²": {"10 eV": 0.969, "12 eV": 2.35, "15 eV": 4.75, "20 eV": 9.39, "30 eV": 15.1, "50 eV": 18.6, "70 eV": 18.7, "100 eV": 17.4, "200 eV": 12.9, "500 eV": 7.23, "1000 eV": 4.3}, "its_peak": {"eV": 60, "Å²": 18.8}, "BEB_rate_coefficient_for_Maxwellian_electrons_m³_per_s": {"kT = 2 eV": 1.2e-15, "kT = 3 eV": 7.2e-15, "kT = 5 eV": 3.7e-14, "kT = 10 eV": 1.6e-13}, "agreement": "Its first level, at 8.24 eV, is 2% above ωB97M-V's vertical ionisation energy without its spin–orbit shift. Its peak is 8% above that on Hartree–Fock's levels, and its rate at kT = 3 eV is within 1% of theirs."}, "in_ωB97M-V": {"dipole_moment_D": 1.38, "mean_polarisability_Å³": 16.9}, "atoms_in_ωB97X-D3(BJ)_Å": "Sb 0.000 0.000 0.000; C 0.982 -3.181 -1.436; Si -0.204 -2.529 -0.137; C 0.217 -3.280 1.529; C -1.962 -2.987 -0.606; H 0.905 -4.279 -1.508; H 0.759 -2.758 -2.428; H 2.024 -2.928 -1.187; H 1.246 -3.028 1.830; H 0.133 -4.379 1.486; H -0.464 -2.916 2.314; H -2.068 -4.083 -0.670; H -2.682 -2.618 0.141; H -2.238 -2.561 -1.583", "run_times": ["ωB97X-D3(BJ) relaxations of a neutral species, with its vibrations, and its single points in four functionals and with spin–orbit coupling, and its ions at that structure, its Hartree–Fock orbitals and its dipole in small fields, in PySCF (14 atoms): 784 s on 8 vCPUs (AMD EPYC).", "ωB97X-D3(BJ) single points of a neutral and its cation, with the neutral's Hartree–Fock orbitals and G0W0 levels, in PySCF (14 atoms): 136 s on 4 vCPUs (AMD EPYC)."]}